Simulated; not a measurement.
{"series": "CH2C(CH2)N* → CH2C(CH)N* + H*, on the clean faces of conductors", "what_changes": "the face", "about": "These values are gathered from the members' own records, and the series may have further members that aren't given here. A pair of members is compared in the methods that have both. The methods disagree on it if two put it in opposite orders, each by more than any stated margin, and it's otherwise too close to tell if one is within that margin. Signs are counted likewise. A percentage is null where the mean size is within the margin. Agreement between methods doesn't show that they're right.", "quantities": [{"quantity": "the reaction's energy, in eV", "methods_and_checks": ["Plane-wave PAW DFT. rev-vdW-DF2 made the structures and vibrations, from starts that learned potentials proposed, and r²SCAN+rVV10, optB88-vdW and RPBE are single points on those structures. optB88-vdW is close kin to rev-vdW-DF2, so their agreement shows little, and RPBE has no dispersion, so it binds large fragments too weakly. A star marks what is adsorbed. Each fragment is alone in its cell on a clean face, where a film that grows is crowded and rough. Energies are electronic, with no zero-point energy unless they say so. Against 9 binding energies of H, O and small molecules on Ru, Rh and Ir, derived from measurements, the mean absolute error was 0.33 eV (29% of the mean size) in rev-vdW-DF2, 0.49 (43%) in r²SCAN+rVV10, 0.33 (29%) in optB88-vdW and 0.29 (25%) in RPBE. In rev-vdW-DF2, all of them were too strong. RPBE's error is mostly that of NH₃ and two alkanes, which it binds too weakly or not at all. In rev-vdW-DF2, 7 differences between them of over 0.2 eV (0.61 on average) were 25% off, and 100% had the right sign. So rev-vdW-DF2 missed our pass mark (0.2 eV and 25%, with differences under 50% off and 85% right in sign). Trends between faces are barely tested. No measured case had a halogen, a precursor or a large ligand, or was on Mo or a compound."], "members": [{"member": "NiSi(010)", "rev-vdW-DF2": 0.55, "r²SCAN+rVV10": 0.51, "optB88-vdW": 0.56, "RPBE": 0.66}, {"member": "TaSi₂(10-12)", "rev-vdW-DF2": 0.0, "r²SCAN+rVV10": -0.03, "optB88-vdW": 0.13, "RPBE": 0.31}, {"member": "η₂-CuAl(001)", "note": "CH2C(CH)N* moves an atom of the slab by 0.76 Å, so it doesn't simply lie on the face as that was cut.", "rev-vdW-DF2": 1.16, "r²SCAN+rVV10": 1.41, "optB88-vdW": 1.06, "RPBE": 1.22}, {"member": "θ-CuAl₂(001)", "note": "CH2C(CH2)N* moves an atom of the slab by 1.01 Å, so it doesn't simply lie on the face as that was cut. CH2C(CH)N* moves an atom of the slab by 1.01 Å, so it doesn't simply lie on the face as that was cut.", "rev-vdW-DF2": 1.1, "r²SCAN+rVV10": 1.25, "optB88-vdW": 1.02, "RPBE": 1.09}], "agreement": {"margin": 0.05, "all methods but RPBE": {"on_each_member's_sign": {"agree": 3, "disagree": 0, "too_close_to_tell": 1}, "on_each_pair's_order": {"agree": 5, "disagree": 0, "too_close_to_tell": 1}}, "all methods": {"on_each_member's_sign": {"agree": 3, "disagree": 0, "too_close_to_tell": 1}, "on_each_pair's_order": {"agree": 5, "disagree": 0, "too_close_to_tell": 1}}, "r²SCAN+rVV10 against rev-vdW-DF2": {"on_each_member's_sign": {"agree": 3, "disagree": 0, "too_close_to_tell": 1}, "on_each_pair's_order": {"agree": 6, "disagree": 0}, "mean_difference": 0.0825, "mean_absolute_difference_as_percent_of_the_mean_size": 16.7, "mean_absolute_difference_in_changes_between_members_as_percent_of_their_mean_size": 26.1}, "optB88-vdW against rev-vdW-DF2": {"on_each_member's_sign": {"agree": 3, "disagree": 0, "too_close_to_tell": 1}, "on_each_pair's_order": {"agree": 5, "disagree": 0, "too_close_to_tell": 1}, "mean_difference": -0.01, "mean_absolute_difference_as_percent_of_the_mean_size": 11.4, "mean_absolute_difference_in_changes_between_members_as_percent_of_their_mean_size": 19.4}, "RPBE against rev-vdW-DF2": {"on_each_member's_sign": {"agree": 3, "disagree": 0, "too_close_to_tell": 1}, "on_each_pair's_order": {"agree": 6, "disagree": 0}, "mean_difference": 0.118, "mean_absolute_difference_as_percent_of_the_mean_size": 17.4, "mean_absolute_difference_in_changes_between_members_as_percent_of_their_mean_size": 25.1}}}, {"quantity": "the barrier, as the rise from the reactants to the highest of them, the top and the products, in eV", "methods_and_checks": ["Plane-wave PAW DFT. rev-vdW-DF2 made the structures and vibrations, from starts that learned potentials proposed, and r²SCAN+rVV10, optB88-vdW and RPBE are single points on those structures. optB88-vdW is close kin to rev-vdW-DF2, so their agreement shows little, and RPBE has no dispersion, so it binds large fragments too weakly. A star marks what is adsorbed. Each fragment is alone in its cell on a clean face, where a film that grows is crowded and rough. Energies are electronic, with no zero-point energy unless they say so. Against 15 barriers of small molecules on Ru, Rh, Ir and NiAl, derived from measurements (three are those of functionals that match molecular beams, one of them RPBE), the mean absolute error was 0.41 eV (46% of the mean size) in rev-vdW-DF2, 0.50 (55%) in r²SCAN+rVV10, 0.35 (39%) in optB88-vdW and 0.16 (18%) in RPBE. On average rev-vdW-DF2 put the 7 from the gas 0.56 eV (77%) too low, the 5 splittings on the surface 0.29 eV (31%) too low and the 3 recombinations 0.28 eV (22%) too high. In rev-vdW-DF2, 29 differences between them of over 0.2 eV (0.87 on average) were 58% off, and 86% had the right sign. So rev-vdW-DF2 missed our pass mark (0.2 eV and 25%, with differences under 50% off and 85% right in sign). RPBE met it. Trends between faces are barely tested. No measured case had a halogen, a precursor or a large ligand, or was on Mo or a silicide."], "members": [{"member": "NiSi(010)", "note": "The top moves an atom of the slab by 0.98 Å, so it doesn't simply lie on the face as that was cut.", "rev-vdW-DF2": 1.2, "r²SCAN+rVV10": 1.24, "optB88-vdW": 1.25, "RPBE": 1.31}, {"member": "TaSi₂(10-12)", "note": "The top moves an atom of the slab by 0.78 Å, so it doesn't simply lie on the face as that was cut.", "rev-vdW-DF2": 0.91, "r²SCAN+rVV10": 1.03, "optB88-vdW": 0.93, "RPBE": 1.11}, {"member": "η₂-CuAl(001)", "note": "CH2C(CH)N* moves an atom of the slab by 0.76 Å, so it doesn't simply lie on the face as that was cut.", "rev-vdW-DF2": 2.01, "r²SCAN+rVV10": 2.19, "optB88-vdW": 2.04, "RPBE": 2.12}, {"member": "θ-CuAl₂(001)", "note": "CH2C(CH2)N* moves an atom of the slab by 1.01 Å, so it doesn't simply lie on the face as that was cut. CH2C(CH)N* moves an atom of the slab by 1.01 Å, so it doesn't simply lie on the face as that was cut. The top moves an atom of the slab by 1.15 Å, so it doesn't simply lie on the face as that was cut.", "rev-vdW-DF2": 1.97, "r²SCAN+rVV10": 2.06, "optB88-vdW": 1.98, "RPBE": 2.09}], "agreement": {"margin": 0.05, "all methods but RPBE": {"on_each_member's_sign": {"agree": 4, "disagree": 0}, "on_each_pair's_order": {"agree": 5, "disagree": 0, "too_close_to_tell": 1}}, "all methods": {"on_each_member's_sign": {"agree": 4, "disagree": 0}, "on_each_pair's_order": {"agree": 5, "disagree": 0, "too_close_to_tell": 1}}, "r²SCAN+rVV10 against rev-vdW-DF2": {"on_each_member's_sign": {"agree": 4, "disagree": 0}, "on_each_pair's_order": {"agree": 5, "disagree": 0, "too_close_to_tell": 1}, "mean_difference": 0.108, "mean_absolute_difference_as_percent_of_the_mean_size": 7.1, "mean_absolute_difference_in_changes_between_members_as_percent_of_their_mean_size": 11.1}, "optB88-vdW against rev-vdW-DF2": {"on_each_member's_sign": {"agree": 4, "disagree": 0}, "on_each_pair's_order": {"agree": 5, "disagree": 0, "too_close_to_tell": 1}, "mean_difference": 0.0275, "mean_absolute_difference_as_percent_of_the_mean_size": 1.8, "mean_absolute_difference_in_changes_between_members_as_percent_of_their_mean_size": 3.2}, "RPBE against rev-vdW-DF2": {"on_each_member's_sign": {"agree": 4, "disagree": 0}, "on_each_pair's_order": {"agree": 5, "disagree": 0, "too_close_to_tell": 1}, "mean_difference": 0.135, "mean_absolute_difference_as_percent_of_the_mean_size": 8.9, "mean_absolute_difference_in_changes_between_members_as_percent_of_their_mean_size": 6.9}}}]}